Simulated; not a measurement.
{"formula": "Ca3Ga2O6", "space_group": "I4/mmm", "property": "infrared spectrum", "method": {"name": "r²SCAN, from the harmonic vibrations at Γ and the Born charges", "program": "dft", "known_error": "In our tests of r²SCAN on 200 measured infrared and Raman lines of 41 crystals, half of the frequencies were within 1.6% and nine in ten within 7%, soft ones worst, but no intensity was compared with a measurement."}, "notes": ["By symmetry, the optical modes are 4A1g + B1g + 5Eg, seen in Raman spectra alone; 4A2u + 5Eu, seen in infrared spectra alone; and B2u, seen in neither.", "Only a few kinds of bond are examined in naming a mode's motion, so it may also stretch others.", "The lines are at their harmonic, transverse frequencies. Stability away from Γ wasn't calculated. Intensities are areas, averaged over directions and for a mole of the formula as it's written. A relative one has the largest as 100, and is null where symmetry forbids the line. Brackets give the direction of the field that is absorbed. Only the main shares of the kinetic energy are given.", "The remaining notes are on the crystal's structure and ground state.", "The gap in r²SCAN is typically 20 to 30% too narrow, by our tests."], "structure": {"cell": {"a": 3.766, "c": 18.958}, "sites": [["Ca", "2a", 0, 0, 0], ["Ca", "4e", 0, 0, 0.1821], ["Ga", "4e", 0, 0, 0.3977], ["O", "4e", 0, 0, 0.2999], ["O", "8g", 0, 0.5, 0.0818]], "relaxed_in": "r²SCAN", "starting_structure": "a calculated one from the Open Quantum Materials Database"}, "values": {"infrared_active_lines": 9, "strongest_line_cm-1": 312, "its_intensity_km_per_mol": 2190, "total_intensity_km_per_mol": 7546, "highest_polar_longitudinal_frequency_cm-1": 768, "lines": [{"frequency_cm-1": 90, "symmetry": "Eg", "relative_intensity": null, "raman_active": true, "kinetic_energy": "Ca 64%, Ga 28%"}, {"frequency_cm-1": 93, "symmetry": "Eu (⊥ c)", "relative_intensity": 71, "raman_active": false, "kinetic_energy": "Ca 60%, O 39%"}, {"frequency_cm-1": 133, "symmetry": "Eg", "relative_intensity": null, "raman_active": true, "kinetic_energy": "O 47%, Ga 34%, Ca 19%"}, {"frequency_cm-1": 155, "symmetry": "B2u", "relative_intensity": null, "raman_active": false, "kinetic_energy": "O 100%"}, {"frequency_cm-1": 176, "symmetry": "Eu (⊥ c)", "relative_intensity": 8, "raman_active": false, "kinetic_energy": "O 52%, Ca 47%"}, {"frequency_cm-1": 183, "symmetry": "A1g", "relative_intensity": null, "raman_active": true, "kinetic_energy": "Ga 81%, O 18%"}, {"frequency_cm-1": 211, "symmetry": "A2u (∥ c)", "relative_intensity": 37, "raman_active": false, "kinetic_energy": "Ca 64%, O 26%"}, {"frequency_cm-1": 234, "symmetry": "Eu (⊥ c)", "relative_intensity": 0, "raman_active": false, "kinetic_energy": "Ca 51%, Ga 36%"}, {"frequency_cm-1": 253, "symmetry": "Eg", "relative_intensity": null, "raman_active": true, "kinetic_energy": "O 73%, Ca 17%"}, {"frequency_cm-1": 260, "symmetry": "B1g", "relative_intensity": null, "raman_active": true, "kinetic_energy": "O 100%"}, {"frequency_cm-1": 284, "symmetry": "A1g", "relative_intensity": null, "raman_active": true, "kinetic_energy": "Ca 95%"}, {"frequency_cm-1": 290, "symmetry": "A2u (∥ c)", "relative_intensity": 0, "raman_active": false, "kinetic_energy": "Ca 75%"}, {"frequency_cm-1": 312, "symmetry": "Eu (⊥ c)", "relative_intensity": 100, "raman_active": false, "kinetic_energy": "O 75%, Ga 17%"}, {"frequency_cm-1": 314, "symmetry": "Eg", "relative_intensity": null, "raman_active": true, "kinetic_energy": "O 77%, Ga 22%"}, {"frequency_cm-1": 374, "symmetry": "A2u (∥ c)", "relative_intensity": 39, "raman_active": false, "kinetic_energy": "O 47%, Ga 31%, Ca 21%"}, {"frequency_cm-1": 471, "symmetry": "A1g", "relative_intensity": null, "raman_active": true, "kinetic_energy": "O 87%"}, {"frequency_cm-1": 634, "symmetry": "Eg", "relative_intensity": null, "raman_active": true, "kinetic_energy": "O 94%", "motion": "stretches Ga–O"}, {"frequency_cm-1": 639, "symmetry": "Eu (⊥ c)", "relative_intensity": 62, "raman_active": false, "kinetic_energy": "O 94%", "motion": "stretches Ga–O"}, {"frequency_cm-1": 701, "symmetry": "A1g", "relative_intensity": null, "raman_active": true, "kinetic_energy": "O 90%", "motion": "stretches Ga–O"}, {"frequency_cm-1": 701, "symmetry": "A2u (∥ c)", "relative_intensity": 28, "raman_active": false, "kinetic_energy": "O 89%", "motion": "stretches Ga–O"}]}, "ground_state": {"method": "r²SCAN", "program": "dft", "energy_above_hull_meV_per_atom": 68, "magnetic_order": "none"}, "notes_on_the_results": {"notes": ["The Born charges, as means over directions and each element's atoms, are 2.41 for Ca, 2.97 for Ga and −2.19 for O. A line's dipole needn't follow from the mean Born charges, since their principal values run from 2.12 to 3.39 for Ga and from −2.91 to −1.79 for O."]}, "run_times": {"this_property": ["r²SCAN DFPT Γ-point phonons, permittivity and Born charges with their ground state (11 atoms, 72 k-points, further k-points of its own for the field's response): 28 s on 4 vCPUs (AMD EPYC 9R45)."]}}